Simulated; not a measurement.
{"formula": "Rb3TlMn2Br8", "space_group": "P-3m1", "property": "refractive index and optical absorption", "method": {"name": "r²SCAN+U+rVV10 by independent particles, moved to HSE06's gap, without excitons, local fields, phonons or spin–orbit coupling", "program": "dft", "known_error": "We have no test on magnets, and in our tests on 54 other crystals with direct gaps over 1.2 eV, it missed the refractive index measured below the gap by 3% on average."}, "notes": ["In a magnet one shift for all transitions is crude, and those within an ion's own shell, which colour many such crystals, are missing. If p, d or f levels of Tl form a band edge, spin–orbit coupling mixes them, which can brighten a weak or forbidden transition, though not one that parity forbids, and can shrink the spread between polarisations.", "Spin–orbit coupling, which is left out, narrows the band gap by an estimated 0.25 eV, and may move the onsets by as much.", "The onsets share the error of HSE06's gap. In our tests on 44 magnetic insulators of 3d metals, HSE06 missed the measured gap, mostly an edge of absorption, by 0.7 eV on average, and was usually too wide.", "The remaining notes are on the crystal's structure and ground state.", "In our tests on five chlorides and bromides, the gap in r²SCAN with a U was up to 1.5 eV too narrow.", "With spin–orbit coupling a gap in r²SCAN+U+rVV10 is usually too narrow, so it needn't be nearer the real one than the gap without.", "r²SCAN+U+rVV10 can choose the wrong magnetic order, or give one to a crystal that really has none."], "structure": {"cell": {"a": 7.913, "c": 9.783}, "sites": [["Rb", "1a", 0, 0, 0], ["Rb", "2d", "1/3", "2/3", 0.4091], ["Tl", "1b", 0, 0, 0.5], ["Mn", "2d", "1/3", "2/3", 0.8281], ["Br", "2d", "1/3", "2/3", 0.0768], ["Br", "6i", 0.17, 0.83, 0.7109]], "relaxed_in": "r²SCAN+U+rVV10 (U = 1.7 eV on Mn)", "starting_structure": "a calculated one from the Alexandria database"}, "values": {"refractive_index_at_long_wavelengths": 1.76, "electronic_permittivity": 3.09, "refractive_index_at_589_nm": 1.8, "refractive_index_at_589_nm_by_polarisation": {"across c": 1.78, "along c": 1.85}, "birefringence_at_long_wavelengths": 0.059, "birefringence_at_589_nm": 0.064, "abbe_number": 23, "onset_of_direct_absorption_at_1_per_μm_eV": 4.49, "onset_above_band_gap_eV": 0.05, "onset_of_direct_absorption_at_10_per_μm_eV": 4.51, "direct_absorption_at_589_nm_per_μm": 0, "efficiency_of_an_ideal_solar_cell_0.5_μm_thick_by_direct_absorption_percent": 0.0}, "ground_state": {"method": "r²SCAN+U+rVV10", "program": "dft", "energy_above_hull_meV_per_atom": 96, "magnetic_order": "antiferromagnetic"}, "notes_on_the_results": {"notes": ["Every transition is moved up by 0.53 eV, which makes the least direct gap 4.49 eV, as in HSE06. The band gap in HSE06 is 4.43 eV, and without phonons nothing is absorbed between the two.", "The transition across r²SCAN+U+rVV10's least direct gap, at M, is weak: its Kane energy 2|p|²/m is 0.78 eV, as a mean over polarisations (1.1 across c and 0.11 along c). The first transition at that point whose mean Kane energy is 1 eV or more lies 1.56 eV higher. But absorption is strong just above that gap, so the transition across the least direct gap doesn't describe the edge.", "Some polarisation reaches 1 per μm at 4.49 eV, and at 4.75 eV all of them do, a spread of 0.26 eV. By axis, it is first reached at 4.49 eV across c and 4.75 eV along c.", "Up to 11 eV, the mean ε₂, smoothed by 0.1 eV, has peaks of 2.2 at 5.0 eV, 3.3 at 6.1 eV and 3.4 at 8.9 eV."]}, "run_times": {"this_property": ["HSE06 single point with band energies (14 atoms, 18 k-points, bands at 3 k-points, spin-polarised): 85 s on 16 vCPUs (Intel Xeon).", "r²SCAN+U+rVV10 single point with independent-particle optics (14 atoms, 100 k-points, 163 bands, k·p interpolation between the k-points, spin-polarised): 2.8 min on 16 vCPUs (Intel Xeon).", "r²SCAN+U+rVV10 single point with independent-particle optics (14 atoms, 100 k-points, 1 k-point for the optics, 52 empty bands, spin-polarised): 1.8 min on 16 vCPUs (Intel Xeon).", "Together these used 95 vCPU-minutes."]}}